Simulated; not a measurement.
{"formula": "NbF5", "space_group": "C2/m", "property": "relaxed structure and ground state", "method": {"name": "PBE0", "program": "dft", "in_general": "The crystal is relaxed with density functional theory in a plane-wave PAW code, using PBE0, a hybrid functional with a quarter of exact exchange, with spin. DFT starts from a learned potential's guess (PET-MAD or PET-OMat) where that lies near the starting structure, and from the starting structure too where the guess goes far. A few collinear magnetic orders are tried wherever a moment survives, and the relaxation keeps the starting symmetry unless such an order lowers it. All this is at 0 K, for perfectly ordered crystals, without zero-point energy, spin–orbit coupling, a Hubbard U or long-range dispersion forces. Here r²SCAN relaxes each crystal first and searches its magnetic orders. PBE0 then relaxes it again on a coarser k-mesh, and its energy is corrected to the usual mesh by the change that r²SCAN shows between the two. In HSE06, where we tested it, that leaves an error of about 2 meV per atom in an insulator, and up to 20 in a metal. Where both functionals give a crystal no moments and a gap of over 0.15 eV, and r²SCAN shows that the coarser mesh displaces its structure, that is corrected in the same way."}, "caution": "Some of these results are doubtful; see the notes after them.", "values": {"volume_Å3_per_atom": 19.21, "density_g_per_cm3": 2.71, "formation_energy_eV_per_atom": -3.252, "band_gap_eV": 8.0, "least_direct_gap_eV": 8.01, "magnetic_order": "none"}, "structure": {"cell": {"a": 10.426, "b": 15.124, "c": 5.852, "beta": 91.9}, "sites": [["Nb", "4g", 0, 0.1941, 0], ["Nb", "4i", 0.2479, 0, 0.778], ["F", "4i", 0.1402, 0, 0.5232], ["F", "4i", 0.2995, 0, 0.0837], ["F", "8j", 0.0859, 0.1725, 0.2751], ["F", "8j", 0.114, 0.2739, 0.8912], ["F", "8j", 0.1172, 0.0926, 0.8906], ["F", "8j", 0.1481, 0.4097, 0.3075]], "relaxed_in": "PBE0", "starting_structure": "a calculated one from the Materials Project", "before_relaxation": {"space_group": "C2/m", "cell": {"a": 9.51, "b": 14.378, "c": 4.941, "beta": 98.57}, "sites": [["Nb", "4g", 0, 0.2051, 0], ["Nb", "4i", 0.2626, 0, 0.7419], ["F", "4i", 0.1276, 0, 0.4227], ["F", "4i", 0.3468, 0, 0.1153], ["F", "8j", 0.1129, 0.1861, 0.3434], ["F", "8j", 0.122, 0.2904, 0.873], ["F", "8j", 0.1235, 0.0963, 0.8799], ["F", "8j", 0.1273, 0.4021, 0.3538]]}}, "notes_on_the_results": {"notes": ["Relaxed NbF₅: space group C2/m, 24 atoms in the primitive cell, 19.21 Å³ per atom, 2.71 g/cm³", "Neighbours: Nb1 and Nb2 have 6 F (4 at 1.82 to 1.85 and 2 at 2.08 Å) [NbF₆ octahedron, uneven bonds, angles 82 to 98°]. F1, F2, F3, F4 and F6 have 1 Nb at 1.82 to 1.85 Å. F5 has 2 Nb at 2.08 Å (175° apart).", "The strongest bonds, judged by their lengths, form separate Nb₄F₂₀ groups, and the shortest contact between those is F–F at 2.93 Å.", "Formation energy: −3.252 eV per atom, from bcc Nb (space group Im-3m) and F₂ molecules.", "Magnetism: no moments.", "r²SCAN had relaxed the crystal to 14.37 Å³ per atom.", "Band gap (PBE0): 8.00 eV, indirect, from the zone-boundary point k = (0, 1, 0.5) to the zone-boundary point k = (0, 1, 0). The least direct gap is 8.01 eV, at the zone-boundary point k = (0.5, 0.5, −0.5). On this structure r²SCAN's gap is 5.71 eV, and direct. Here k is in the reciprocal axes of the conventional cell."], "on_the_method": {"caveats": ["Its layers, chains or molecules are all but unbound in this functional, so its volume probably depends on where the relaxation stopped."]}}, "run_times": {"this_calculation": ["r²SCAN single point, 2 runs (24 atoms): 10 s (36 k-points, spin-polarised) and 21 s (96 k-points) on 16 vCPUs.", "r²SCAN single point (24 atoms, 6 k-points): 12 s on 4 vCPUs (AMD EPYC).", "r²SCAN relaxation, 2 runs (24 atoms): 13 s (120 k-points, 2 steps) and 14 s (36 k-points, 7 steps) on 16 vCPUs (AMD EPYC).", "PBE0 relaxation, 2 runs (24 atoms): 25 s (6 k-points, 2 steps) and 69 s (12 k-points, 12 steps) on 16 vCPUs.", "r²SCAN single point with band energies, 2 runs (24 atoms, 24 k-points): 9 s (bands at 67 k-points) and 24 s (bands at 55 k-points) on 16 vCPUs.", "PBE0 single point with band energies (24 atoms, 12 k-points, bands at 2 k-points): 30 s on 16 vCPUs (Intel Xeon).", "Together these used 58 vCPU-minutes."]}}